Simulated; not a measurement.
{"fragment": "Si3H8", "formula": "Si3H8", "covered_by": "iPr-dad*, 1 in the cell, or 0.6 a nm²", "abbreviations": {"iPr-dad": "1,4-diisopropyl-1,4-diazabutadiene, C8H16N2"}, "face": "CoSi(100)", "about": "Part of a network of reactions for the thermal atomic layer deposition of CoSi on itself. The slab was cut from the crystal at rev-vdW-DF2's lattice (a = 4.419 Å), and is 7.5 Å thick, with its lowest 50% of atoms held and Co and Si outermost. In rev-vdW-DF2 it had the lowest surface energy, by only 1 to 3%, of 29 endings of 6 low-index faces that aren't polar, each in its smallest cell, at chemical potentials midway between those of the film's equilibria with its two neighbouring solids. In rev-vdW-DF2's tests of this slab with Cl, CO and an adatom, a finer k-mesh than the energies' moved an energy of adsorption by up to 0.008 eV (0.5%), a wider cell (where the site was the same) by 0.005 eV (0.3%), and more held layers by 0.01 eV (0.7%), where the percentages are of those energies' mean size. The clean slab has no moment in rev-vdW-DF2, but r²SCAN+rVV10 has a magnetic state that is 20 meV an atom lower, which isn't used.", "method": "Plane-wave PAW DFT in our DFT code. rev-vdW-DF2 made the structures and vibrations, from starts that learned potentials proposed, and r²SCAN+rVV10, optB88-vdW and RPBE are single points on those structures. optB88-vdW is close kin to rev-vdW-DF2, so their agreement shows little. RPBE has no dispersion, so it binds large fragments too weakly, to the slab and to each other. A star marks what is adsorbed. Energies are electronic, with no zero-point energy unless they say so. PET-MAD ran with D3 dispersion. The slab is Co64Si64, with its lowest 64 atoms held, in a cell of 1.56 nm² by 25 Å, with a dipole correction. Its k-mesh is 2×2 shifted for structures and 2×2 shifted for energies, which are extrapolated from a Gaussian smearing of 0.2 eV. Each energy had a search for lower electronic states. rev-vdW-DF2's also tested for a magnet, and the other methods have spin only where it found one. In a bond or a structure the slab's atoms are marked (s) and the layer's (l), and z is from the slab's highest atom under the layer alone. Atoms count as bonded within 1.22 times the sum of their covalent radii plus 0.1 Å, and hollows of different stacking aren't told apart. Wavenumbers are with the slab held still, so by the reduced mass the stretch of a bond to one of its atoms is too low, by up to about half where that atom is much the lighter. The layer is held still too, so the stretch of a heavy atom's bond to one of its light atoms can be several times too low. The layer's copies are spectators, and whatever the equation names is added to them. Every structure has that same count, which stay whole on the slab but are arranged anew, and its energy is taken against the layer alone, as its own search arranged it, which needn't be the lowest way. What is added can squeeze the spectators into the rest of a small cell, which can cost more than on a wide face at this coverage. Only a metal atom that is added, bare or in a complex, may bond to spectators, and not if one of its ligands is their like. Any other bond to one counts as another species, and so as another step. Whether such a layer would form, or last at a process's temperature, isn't tested here.", "the_layer_alone_in_rev-vdW-DF2": {"copies_by_their_bonds": {"C to 1 Co; C to 1 Co and 1 Si; N to 1 Co and 1 Si; N to 1 Si": 1}}, "known_errors": ["Against 9 binding energies of H, O and small molecules on Ru, Rh and Ir, derived from measurements, the mean absolute error was 0.33 eV (29% of the mean size) in rev-vdW-DF2, 0.49 (43%) in r²SCAN+rVV10, 0.33 (29%) in optB88-vdW and 0.29 (25%) in RPBE. In rev-vdW-DF2, all of them were too strong. RPBE's error is mostly that of NH₃ and two alkanes, which it binds too weakly or not at all. In rev-vdW-DF2, 7 differences between them of over 0.2 eV (0.61 on average) were 25% off, and 100% had the right sign. So rev-vdW-DF2 missed our pass mark (0.2 eV and 25%, with differences under 50% off and 85% right in sign). Trends between faces are barely tested. No measured case had a halogen, a precursor or a large ligand, or was on Mo or a compound.", "That check is of clean faces. Among spectators only two values were checked, water's binding among O on Ru and CO's barrier to burning among O on Rh (with 0.44 of a layer, against the measured 0.5), and the mean absolute error was 0.18 eV (20% of the mean size) in rev-vdW-DF2, 0.33 (37%) in r²SCAN+rVV10, 0.18 (21%) in optB88-vdW and 0.27 (30%) in RPBE. These are too few for a pass.", "A lower arrangement may exist. A fragment that is no step's reactant has seldom had such a start.", "Of 161 random states and tops on covered faces, a search twice as long from another seed found one lower by over 0.1 eV for 29 (18%), by 1.12 eV at most, and only a higher one for 25. It found one for 1 of the 2 that had none.", "In 14 random cases with no spin in the narrower cells, VASP's r²SCAN+rVV10 gave the saddles' heights over their two ends within 0.008 eV of this program's on average (1.0% of their mean size), and 0.04 eV at worst."], "search": "The learned potential PET-MAD relaxed 56 starts, and then 32 changes to the lowest. The starts brought the free molecule down onto the layer or into a hole in it, or took its poses from the clean face, so a lower form may lie behind a barrier. Some were set aside, as it broke up (20 starts). Another learned potential relaxed the lowest again. DFT relaxed 4 of the proposed structures.", "reaction": "Si3H8(g) → Si3H8*", "its_energy_eV": {"covered": {"rev-vdW-DF2": -3.52, "r²SCAN+rVV10": -4.05, "optB88-vdW": -3.23, "RPBE": -1.84, "range": "2.21 eV, 70% of their mean size (0.82 eV without RPBE)", "signs": "agree"}}, "entrance": "PET-MAD pressed the molecule through the layer onto the slab and lifted it off in several ways, and DFT relaxed only the highest point of the lowest one or two, with the height of its centre held and springs that keep its bonds from stretching far, which can raise it. A point whose layer then moved by over 0.8 Å is passed over, so the easiest way in may be lower. It lay 6.4 Å from the slab, and at -0.12 eV against the free molecule in rev-vdW-DF2. So no clear barrier over the gas was seen, but the potential may hide one further in. The layer moved by up to 0.3 Å in that relaxation, so a point further in may lie higher.", "in_rev-vdW-DF2": {"bonded": "Si to 1 Co; H to 1 Co (×3); Si to 1 Co and 1 Si (×2)", "bonds_to_the_slab_Å": {"Si1–Co(s)": [2.29], "H4–Co(s)": [1.52], "Si5–Co(s)": [2.29], "Si5–Si(s)": [2.5], "H7–Co(s)": [1.52], "Si8–Co(s)": [2.29], "Si8–Si(s)": [2.42], "H11–Co(s)": [1.53]}, "own_bonds_Å": {"Si1–H2": 1.51, "Si1–H3": 1.51, "Si1–H4": 1.88, "Si1–Si5": 2.4, "Si5–H6": 1.52, "Si5–H7": 1.8, "Si5–Si8": 2.68, "Si8–H9": 1.5, "Si8–H10": 1.5, "Si8–H11": 1.79}, "bader_charge_e": -0.12, "bader_charges_e": {"Si1": 1.62, "Si5": 0.86, "Si8": 1.55}, "work_function_eV": {"the_layer_alone": 3.91, "with_it": 4.12}, "wavenumbers_cm-1": "87 95 151 168 234 244 275 305 335 357 384 406 412 453 531 594 624 647 658 684 736 883 887 911 922 1809 1833 1869 2001 2051 2057 2098 2114", "moment_of_the_cell_μB": {"the_layer_alone": 0.19, "with_it": 0}, "to_the_nearest_spectators_Å": ["H7–H(l) 1.94"], "structure_Å": "Si1 0.00 0.00 2.08; H2 -1.15 0.39 2.98; H3 0.90 -0.84 2.95; H4 -0.86 -1.53 1.40; Si5 1.31 2.00 1.91; H6 1.82 2.34 3.30; H7 2.95 2.58 1.42; Si8 -0.10 4.28 2.00; H9 0.99 4.84 2.87; H10 -1.25 3.86 2.85; H11 -0.60 5.91 1.45; Co(s) -0.55 -0.91 0.05; Si(s) 0.42 3.20 -0.10; Co(s) 2.57 2.18 0.01; Co(s) -0.51 5.36 0.02; H(l) 4.76 2.75 2.11"}, "notes": ["So that value says nothing of the layer's effect, and isn't given."], "doubts": ["Some of these results are doubtful; see the notes after them."], "notes_on_the_results": {"doubts": ["In rev-vdW-DF2 1 of 4 starts of Si3H8* didn't stay as they were. The lowest of those became SiH3SiHSiH3* + H*, 0.06 eV above the given state, which may be short-lived.", "On PET-MAD 20 of 56 starts of Si3H8* broke up, so it may split where it reaches the slab, as most of those starts put it in a ready hole in the layer. Its state is only the lowest that stayed whole.", "The layer alone has a moment, but r²SCAN+rVV10 would make the whole slab a magnet. So that method ran without spin, and its energy includes rev-vdW-DF2's change with spin, of -0.00 eV."]}, "run_times": ["a search for a fragment's layers with the learned potential PET-MAD (284 atoms): 8,229 s on 16 vCPUs (AMD EPYC).", "anneals by molecular dynamics, and relaxations with a learned potential, and not DFT (154 atoms): 117 s on one shared H100.", "relaxations with a learned potential, and not DFT, 2 runs (154 to 165 atoms): 3 s each on one shared H100.", "rev-vdW-DF2 relaxation of a slab in our DFT code, 9 runs (154 to 165 atoms): 184 to 691 s each on 16 vCPUs (AMD EPYC).", "rev-vdW-DF2 single point on a slab in our DFT code, with a search for lower electronic states, 8 runs (154 to 165 atoms): 78 to 3,207 s each on 16 vCPUs (AMD EPYC, Intel Xeon).", "a search for a fragment's poses with the learned potential PET-MAD (139 atoms): 1,536 s on 16 vCPUs (AMD EPYC).", "a search for a fragment's poses among spectators with the learned potential PET-MAD (165 atoms): 1,836 s on 16 vCPUs (AMD EPYC).", "r²SCAN+rVV10 single point on a slab in our DFT code, with a search for lower electronic states, 4 runs (154 to 165 atoms): 248 to 329 s each on 16 vCPUs (AMD EPYC, Intel Xeon).", "optB88-vdW single point on a slab in our DFT code, with a search for lower electronic states, 4 runs (154 to 165 atoms): 59 to 1,625 s each on 16 vCPUs (AMD EPYC, Intel Xeon).", "RPBE single point on a slab in our DFT code, with a search for lower electronic states, 4 runs (154 to 165 atoms): 42 to 1,480 s each on 16 vCPUs (AMD EPYC, Intel Xeon).", "rev-vdW-DF2 force constants of an adsorbate by finite differences in our DFT code, 2 runs (165 atoms): 1,042 to 2,501 s each on 16 vCPUs (AMD EPYC, Intel Xeon).", "rev-vdW-DF2 relaxation with a molecule's height held in our DFT code, with the learned potential PET-MAD choosing the steps, 2 runs (165 atoms): 147 to 256 s each on 16 vCPUs (AMD EPYC)."]}